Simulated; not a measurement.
{"material": "amorphous Hf₅₄Si₃₉Al₇ oxynitride with 50% N", "nominal_atomic_percent": {"Al": 2.72, "Hf": 21.0, "N": 30.56, "O": 30.56, "Si": 15.16}, "how_its_cells_were_made": "The learned potential PET-MAD-S 1.6 cooled 6 melts of about 100 atoms (starting temperature 4300 to 4400 K) at 95 to 97 K/ps, with its pressure corrected to DFT's, to 45% of their starting temperature, and then to 300 K in a few ps. VASP, in r²SCAN+rVV10 without spin, then relaxed each glass's atoms and volume at 0 K. Springs kept the hot anions from pairing. So fast a quench leaves more disorder than a real glass has, and the composition may really crystallise or unmix.", "cell": "Number 2 of 6. One cell's values scatter about the glass's.", "atoms_in_the_cell": {"Al": 2, "Hf": 21, "N": 30, "O": 30, "Si": 15}, "structure": {"method": "A learned potential's quench, last relaxed in r²SCAN+rVV10 by our DFT code.", "cubic_cell_side_angstrom": 10.624, "positions_angstrom": {"Al": [[10.53, 8.14, 2.17], [2.31, 8.65, 9.1]], "Hf": [[6.96, 1.93, 7.72], [4.16, 7.46, 6.76], [9.35, 2.19, 1.55], [4.38, 3.11, 9.27], [7.39, 9.03, 1.51], [8.21, 5.34, 0.4], [0.64, 4.72, 1.98], [8.39, 10.18, 4.37], [2.91, 2.47, 2.15], [9.33, 2.14, 5.66], [2.7, 5.57, 4.35], [6.95, 9.58, 7.22], [6.77, 6.96, 5.19], [3.44, 9.7, 1.6], [9.79, 3.76, 8.73], [1.34, 1.2, 10.07], [5.11, 7.66, 10.1], [5.72, 1.15, 0.82], [2.04, 2.87, 7.1], [10.06, 5.32, 5.72], [5.06, 4.25, 5.82]], "N": [[7.69, 0.63, 1.02], [10.16, 6.61, 1.21], [8.59, 3.05, 7.33], [9.03, 9.16, 10.5], [4.14, 3.23, 0.68], [10.61, 7.34, 5.79], [4.57, 5.59, 10.18], [5.78, 5.98, 6.84], [0.66, 1.85, 5.93], [6.82, 7.05, 0.9], [8.08, 8.59, 5.66], [4.78, 1.64, 2.66], [6.38, 7.92, 8.47], [7.09, 5.55, 3.6], [1.69, 5.48, 0.02], [6.26, 8.02, 3.28], [3.06, 4.13, 5.67], [3.13, 1.0, 6.13], [0.99, 10.03, 9.21], [0.81, 2.68, 1.38], [5.38, 9.68, 0.79], [3.21, 7.07, 8.59], [9.73, 0.97, 3.44], [5.46, 8.76, 5.76], [7.99, 0.67, 6.1], [3.19, 1.55, 8.7], [9.18, 4.22, 2.15], [0.91, 9.87, 4.81], [6.49, 10.6, 3.77], [8.39, 6.33, 6.84]], "O": [[8.8, 3.95, 4.78], [2.86, 0.8, 0.83], [9.0, 8.81, 2.84], [0.86, 9.76, 1.98], [9.9, 1.09, 10.43], [7.38, 2.58, 3.09], [1.91, 1.1, 3.59], [4.74, 5.8, 2.19], [0.62, 7.68, 9.41], [5.47, 3.36, 7.55], [5.88, 2.55, 5.09], [5.47, 0.39, 7.45], [8.78, 3.37, 10.4], [3.13, 8.43, 0.12], [9.39, 8.8, 7.9], [2.91, 4.33, 8.49], [1.17, 7.58, 3.35], [6.55, 4.35, 1.1], [3.48, 9.44, 7.9], [2.58, 4.39, 2.72], [4.59, 6.14, 4.82], [3.9, 9.36, 3.49], [6.05, 2.0, 9.64], [0.47, 4.47, 7.09], [9.77, 5.65, 9.49], [7.29, 5.32, 9.19], [0.76, 2.61, 8.8], [2.53, 7.5, 5.49], [7.82, 0.3, 8.79], [0.61, 5.12, 4.1]], "Si": [[8.56, 0.16, 10.25], [3.8, 0.4, 7.54], [8.0, 4.14, 3.34], [4.97, 4.7, 0.95], [6.05, 1.68, 3.74], [10.25, 9.02, 9.31], [6.2, 6.53, 2.46], [2.97, 5.64, 9.5], [0.56, 0.11, 3.27], [0.33, 6.37, 10.36], [7.02, 6.32, 7.98], [1.75, 0.72, 5.3], [1.15, 8.17, 4.88], [9.25, 7.82, 6.6], [5.39, 9.26, 4.11]]}}, "density": {"method": "The volume that VASP's r²SCAN+rVV10 gave after the learned potential's quench.", "known_error": "It was 4% from the measured density (root mean square) in 45 oxide glasses and dense films.", "g_per_cm3": 7.1}, "thermal_conductivity": {"method": "Calculated by the harmonic theory of Allen and Feldman, in r²SCAN+rVV10 without spin, by our plane-wave PAW DFT code. That relaxed the cell's atoms again at its volume, to 0.003 eV/Å, and found its force constants by perturbation theory, at 500 eV and Γ. They were interpolated to 4×4×4 wavevectors, with the long-ranged forces of the Born charges. A mode's diffusivity sums its couplings to the others by the heat flux, and we gave that sum's delta function a Gaussian's standard deviation of 1.4 meV, which is four spacings of the lower half of the modes. The modes have Bose–Einstein statistics, and the structure is frozen at every temperature. Anharmonicity, the long free paths of sound waves, any electrons' heat and a film's interfaces are left out.", "known_error": "It usually reads low, and it failed its check on films. For about 55 bulk oxide glasses at room temperature, it gave a median 0.8 of the measured value, and 0.65 to 1.1 for eight in ten. About a quarter of those were measured as diffusivities, which we multiplied by our own heat capacities. For 19 oxide and nitride films the median was 0.8 too, but that range was 0.5 to 1.6, and it predicted the changes between one laboratory's films no better than assuming none. In–Zn and In–Ga–Zn oxides read 0.45 to 0.75, and no oxide of Hf or Zr could be checked. Other temperatures are nearly unchecked, and the cold values can be much lower still, as Si₃N₄'s was at 100 K.", "at_300_k_w_per_m_k": 0.72, "along_x_y_and_z_at_300_k_w_per_m_k": [0.709, 0.747, 0.702], "by_temperature_w_per_m_k": {"100 K": 0.331, "150 K": 0.464, "200 K": 0.571, "250 K": 0.655, "300 K": 0.72, "400 K": 0.807, "500 K": 0.859, "600 K": 0.892}}, "dielectric_response": {"method": "Perturbation theory in r²SCAN+rVV10 by our DFT code, on a shifted 2×2×2 mesh, with the ions' part from the harmonic modes at Γ. One soft mode can dominate that part in a cell.", "known_error": "These weren't themselves checked against measurements. In 356 oxide cells both constants were a median 2% above those of a method in VASP, whose static constant erred by about 25% against measured oxides. That one was 1.6 to 1.8 times too high for five of nine films with much La or Zr, and only 0.4 to 0.6 of the four highest measured constants, those of Nb₂O₅, SrTa₂O₆, LaLuO₃ and a bismuth borate.", "electronic_dielectric_constant": 4.73, "static_dielectric_constant": 16.2, "mean_born_charges_e": {"Al": 3.1, "Hf": 4.69, "N": -2.8, "O": -2.39, "Si": 3.39}}, "run_times": ["r²SCAN+rVV10 relaxation, perturbation theory with a field and Allen–Feldman sums in our DFT code (98 atoms): 680 s on 16 vCPUs (AMD EPYC)."]}